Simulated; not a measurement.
{"formula": "Eu2SnS4", "space_group": "Pbam", "property": "Mössbauer parameters", "of": {"nucleus": "151Eu"}, "method": {"name": "r²SCAN+rVV10", "program": "dft", "known_error": "In our tests its isomer shifts missed 26 measured ones by 1.3 mm/s on average, of a range of 14."}, "notes": ["The parameters are for atoms at rest. Velocities are for the γ ray of 21.54 keV. The coupling is eQVzz, for the ground level's tabulated quadrupole moment Q of +903 mb (Stone, IAEA, INDC(NDS)-0833, 2021).", "The isomer shift is against EuF₃, from the density at the nucleus by a straight line that is fitted to the measured shifts of 26 sites. It spreads the shifts of Eu(II) about half as widely again as they are measured. For Eu(III) it has held only in oxides and a fluoride. Beside Cl and Br, r²SCAN left that ion partly divalent, and its shift 4 mm/s too low. We haven't compared this nucleus's calculated couplings with measured ones.", "Spin–orbit coupling is left out, which can move the gradients at and beside Eu and Sn. In our tests it moved some heavy elements' by next to nothing, and Bi's in Bi₂Se₃ by over half.", "The gradients are those of the magnetic state, whose order, uneven filling of the orbitals or slight distortion can give a site a gradient or an asymmetry that the structure's symmetry forbids.", "In a metal, Eu that is really trivalent or of intermediate valence can come out too nearly divalent, with a shift that is several mm/s too low.", "The remaining notes are on the crystal's structure and ground state.", "r²SCAN can make the volume of a compound of divalent Eu 5% too small."], "caution": "The crystal's structure or ground state is in some doubt; see the notes after the results.", "values": {"sites": {"Eu": {"isomer_shift_mm_per_s": -9.0, "quadrupole_coupling_mm_per_s": -10.75, "Vzz_1e21_V_per_m2": -8.55, "asymmetry": 0.36, "Vzz_axis": "at 49° to its shortest bond (to S)"}}}, "structure": {"cell": {"a": 7.179, "b": 11.465, "c": 4.062}, "sites": [["Eu", "4g", 0.0902, 0.3182, 0], ["Sn", "2b", 0, 0, 0.5], ["S", "4g", 0.233, 0.0536, 0], ["S", "4h", 0.1288, 0.794, 0.5]], "relaxed_in": "r²SCAN+rVV10", "starting_structure": "a measured one from the Crystallography Open Database"}, "ground_state": {"method": "r²SCAN+rVV10", "program": "dft", "energy_above_hull_meV_per_atom": 16, "magnetic_order": "antiferromagnetic"}, "notes_on_the_results": {"notes": ["No hyperfine field is given, since in our tests at Eu and Gd its contact part was 3 to 8 times the whole measured field.", "The remaining notes are on the crystal's structure and ground state.", "Its volume ends 10% smaller than in the measured structure from which it began, which is beyond the usual error.", "The crystal's relaxation began in space group Pnma with 28 atoms in the primitive cell, and ended within 0.03 Å of the higher symmetry of space group Pbam.", "Learned potentials relaxed some other structures of this formula and put them higher, and DFT didn't calculate them, so one may still be lower.", "r²SCAN puts europium's filled 4f states too high, which often closes a gap. In that functional the crystal's electrons nearly fill whole bands, so the real one may well be a semiconductor.", "Spin–orbit coupling takes the ground state's density of states at the Fermi level from 0.65 to 1.17 per eV per atom. So large a change may come from a sharp peak, and is then unreliable.", "r²SCAN+rVV10 can choose the wrong magnetic order in a metal."]}, "run_times": {"this_property": ["r²SCAN+rVV10 single point with electric field gradients, 2 runs (28 atoms, spin-polarised): 2.5 min (90 k-points) and 6.9 min (180 k-points) on 16 vCPUs (AMD EPYC)."]}}